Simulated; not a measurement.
{"series": "Guests making the same hops into vacancies of amorphous Ta₂N, in which only the guest changes", "guest": "Ge", "host": "amorphous Ta₂N", "what": "One Ge atom on a site of Ta, hopping into a vacancy of that site's element beside it. A real glass needn't diffuse by vacancies, which can close up, above all when it's warm.", "method": "Plane-wave PAW DFT in our DFT code, in neutral cells at the host's own lattice, with a Gaussian smearing of 0.1 eV and no vibrational terms. r²SCAN relaxed the atoms to about 0.025 eV/Å, and ran climbing-image elastic bands to 0.06, at the one k-point (¼, ¼, ¼) and without the program's default test that a top has only one unstable direction. Its energies are single points with a search for lower electronic states, on a shifted 2×2×2 mesh, with a smooth cutoff centred on 510 eV, and are extrapolated to no smearing. PBEsol and RPBE have the same structures, scaled to the host's volume in that functional, with no relaxation or search of their own, so a very low barrier can come out negative. They start from r²SCAN's state, or for a foreign guest from V to Ni afresh, with a moment on it.", "search": "The learned potential PET-MAD-S 1.6 tried 24 random vacancies, each with up to three of its nearest like atoms. 23 stayed open at both ends of a hop with a barrier, and each took its easiest such hop. r²SCAN ran 12 of them for the host's own atom, and these are among those that it confirmed. So they aren't a fair sample of all its sites, and probably favour that atom over a guest. A guest starts from that atom's band. The potential also relaxed three bowed paths for it, and r²SCAN ran the lowest that went another way, if that was about as low. Other neighbours' hops, and the vacancy's way back round the guest, weren't tried.", "definitions": "The substitution energy is that of exchanging a host atom for the guest, with both elements as reservoirs. It and the binding count from any lower state to which the host relaxed once its atom was put back (host_settled_by_eV). A vacancy's formation energy is against its own element too. The binding is positive where the guest makes the vacancy cheaper to form. The barrier is the path's top over its start. The activation over the host's own atom is the guest's barrier, less that atom's on the same hop and less the binding. An element's reference is its crystal, relaxed in each functional: diamond-type Ge; body-centred cubic Ta. A rate is (kT/h) exp(−barrier/kT), with that prefactor assumed, for a guest that is already at the start. It ignores the hop back, and so is no rate of diffusion. Neighbours lie within 0.45 Å of the sum of the two covalent radii. Charges and volumes are Bader's, and are null where the program warned of unstable basins at or beside the guest, and for Be, whose charges proved erratic. Moments are Hirshfeld's, and in a host that is otherwise no magnet a small one on the cell alone may be an artefact. atoms_near lists those within 3.6 Å of the guest, by their x, y and z from it in Å. band is at the one k-point, and gives each image's distance of the guest from its start in Å, and its energy in eV. Of the other bands, an unfinished one was usually stopped as too high, so its top is no saddle, and one to no well ends under 0.05 eV below its top. band's_warnings are the program's own codes. estimated_change_at_a_relaxed_volume_eV comes from the pressures and the bulk modulus, and isn't included in any value.", "lab_check": "This sort of host hasn't been checked. In metallic glasses, changes between guests in the main method's mean activation over the host's own atom missed those in measured activation energies of diffusion by 105% of their size.", "known_errors": "Sites differ, and one guest's barriers in one host scatter by a median 60% of their mean. A missed path leaves a barrier too high. Twice as many bowed paths from another seed moved 48 barriers by a mean of 0.000 eV (0.0% of their mean size). Going from the one k-point to the mesh moved 1309 barriers of voids and vacancies by a mean of 0.05 eV (5% of their mean size), and a 3×3×3 mesh then moved 16 voids' barriers by a mean of 0.02 eV (1% of their mean size). VASP's r²SCAN, on the same structures, differed from 23 barriers by a mean of 0.005 eV (0.5% of their mean size). The test of a top's order left 13 voids' barriers unchanged, 12 of them in metallic glasses. Three more, in trial cells of nitrides, gave no comparison, as the repeat found a lower start. No larger cell was tried.", "the_host": {"cells": "3 periodic cells with no surface, chosen from four or five for a low energy and no strong Bragg peak, though so small a cell can be partly ordered or demixed. Learned potentials quenched them from the melt (NEP89, under 1 GPa, at about 600 K/ps; PET-MAD-S 1.6 at about 3000 K/ps), with springs to keep hot anions from pairing. The learned PET-MAD-S 1.6 annealed each briefly and kept whichever of 460 or more local disturbances, swaps of unlike atoms among them, lowered it, and r²SCAN relaxed it to about zero stress. Such a glass can still settle further, and a deposited film can be more porous, less pure or crystalline.", "atoms_in_a_cell": {"N": 36, "Ta": 72}, "in_r²SCAN_without_spin": {"density_g_cm3": 14.87, "one_cell's_rough_bulk_modulus_GPa": 240, "states_at_the_Fermi_level_per_eV_and_atom": 0.42, "mean_Bader_charges_e": {"N": -1.76, "Ta": 0.88}}}, "over_the_hops": {"on_Ta_sites": {"substitution_energy_eV": {"count": 4, "mean": {"r²SCAN": 1.72, "PBEsol": 1.59, "RPBE": 1.56}, "r²SCAN's_range": [0.29, 3.3], "r²SCAN's_standard_error": 0.64, "methods'_agreement_beyond_0.05_eV": {"on_each_member's_sign": {"agree": 4, "disagree": 0}, "on_each_pair's_order": {"agree": 6, "disagree": 0}}}, "binding_to_the_vacancy_eV": null, "barrier_eV": {"count": 1, "mean": {"r²SCAN": 0.15, "PBEsol": 0.14, "RPBE": 0.08}, "methods'_agreement_beyond_0.05_eV": {"on_each_member's_sign": {"agree": 1, "disagree": 0}}}, "activation_over_the_host's_own_atom_eV": null}}, "hops": [{"hop": 1, "cell": 1, "between_sites_of": "Ta", "no_barrier": "The guest hardly rests at its start, as its path rises by under 0.05 eV, on the band or in the single points.", "left_the_site": "With no vacancy beside it, the guest slid 1.0 Å off the site.", "no_binding": "The pair falls from its start with hardly any barrier, so that is no resting place.", "doubts": ["At the start, the guest lies over 1 Å from its place in the hop of the host's own atom."], "substitution_energy_eV": {"r²SCAN": 1.26, "PBEsol": 1.16, "RPBE": 1.14}, "barrier_of_the_host's_own_atom_eV": {"r²SCAN": 0.29, "PBEsol": 0.47, "RPBE": 0.35}, "vacancy's_formation_energy_with_no_guest_eV": {"r²SCAN": 2.66, "PBEsol": 2.77, "RPBE": 2.37}, "in_r²SCAN": {"with_no_vacancy": {"distance_from_the_site_Å": 1.0, "neighbours": {"N": {"count": 1, "shortest_Å": 2.21, "mean_Å": 2.21}, "Ta": {"count": 7, "shortest_Å": 2.57, "mean_Å": 2.78}}, "charge_e": -0.65, "volume_Å³": 18.3, "moment_μB": 0.0}, "at_the_start": {"neighbours": {"N": {"count": 1, "shortest_Å": 2.17, "mean_Å": 2.17}, "Ta": {"count": 7, "shortest_Å": 2.64, "mean_Å": 2.95}}, "charge_e": -0.41, "volume_Å³": 20.6, "moment_μB": 0.0}}}, {"hop": 2, "cell": 1, "between_sites_of": "Ta", "no_barrier": "The guest hardly rests at its start, as its path rises by under 0.05 eV, on the band or in the single points.", "no_binding": "The guest's places with and without the vacancy are 1.1 Å apart, so the difference between two sites might count as binding.", "doubts": ["At the start, the guest lies over 1 Å from its place in the hop of the host's own atom."], "substitution_energy_eV": {"r²SCAN": 2.05, "PBEsol": 1.94, "RPBE": 1.9}, "barrier_of_the_host's_own_atom_eV": {"r²SCAN": 1.17, "PBEsol": 1.09, "RPBE": 1.15}, "vacancy's_formation_energy_with_no_guest_eV": {"PBEsol": 1.79, "RPBE": 1.34}, "in_r²SCAN": {"with_no_vacancy": {"distance_from_the_site_Å": 0.6, "neighbours": {"N": {"count": 1, "shortest_Å": 2.02, "mean_Å": 2.02}, "Ta": {"count": 7, "shortest_Å": 2.61, "mean_Å": 2.74}}, "charge_e": -0.25, "volume_Å³": 15.6, "moment_μB": 0.0}, "at_the_start": {"neighbours": {"N": {"count": 1, "shortest_Å": 2.1, "mean_Å": 2.1}, "Ta": {"count": 6, "shortest_Å": 2.55, "mean_Å": 2.77}}, "charge_e": -0.1, "volume_Å³": 17.8, "moment_μB": 0.0, "atoms_near": "N -1.74 -1.17 -0.02; N 2.32 0.59 0.54; Ta -0.65 2.20 -1.10; Ta 2.12 -1.40 0.54; N -1.61 1.84 0.89; Ta -1.34 -1.18 2.06; Ta -2.30 0.02 -1.61; Ta -0.34 -2.78 -0.42; Ta 1.98 2.42 -0.06; N -0.42 -2.09 -2.43; N 2.69 -1.10 -1.49; N -0.74 0.38 3.24"}}}, {"hop": 3, "cell": 2, "between_sites_of": "Ta", "no_binding": "Beside the vacancy the guest led to an arrangement that is lower for the host's own atom too, and that gain would count as binding.", "doubts": ["Some of these results are doubtful; see the notes after them."], "barrier_eV": {"r²SCAN": 0.15, "PBEsol": 0.14, "RPBE": 0.08}, "substitution_energy_eV": {"r²SCAN": 0.29, "PBEsol": 0.11, "RPBE": 0.33}, "barrier_of_the_host's_own_atom_eV": {"r²SCAN": 0.72, "PBEsol": 0.58, "RPBE": 0.71}, "vacancy's_formation_energy_with_no_guest_eV": {"r²SCAN": 1.71, "PBEsol": 1.98, "RPBE": 1.4}, "log10_of_the_hop's_rate_per_s": {"100 °C": {"r²SCAN": 10.8, "PBEsol": 11.0, "RPBE": 11.8, "spread": 1.0}, "400 °C": {"r²SCAN": 12.0, "PBEsol": 12.1, "RPBE": 12.6, "spread": 0.6}}, "in_r²SCAN": {"with_no_vacancy": {"distance_from_the_site_Å": 0.3, "neighbours": {"Ta": {"count": 8, "shortest_Å": 2.61, "mean_Å": 2.84}}, "charge_e": -0.91, "volume_Å³": 19.6, "moment_μB": 0.0}, "at_the_start": {"neighbours": {"N": {"count": 1, "shortest_Å": 2.2, "mean_Å": 2.2}, "Ta": {"count": 7, "shortest_Å": 2.73, "mean_Å": 2.98}}, "charge_e": -0.39, "volume_Å³": 21.4, "moment_μB": 0.0, "atoms_near": "N 1.12 -1.28 -1.39; Ta -0.44 -1.15 2.44; N -0.85 2.46 0.98; Ta -0.40 2.43 -1.30; Ta 2.48 0.37 -1.51; Ta -2.43 -1.63 0.15; Ta 0.47 -2.88 -0.32; N -2.01 -1.66 -1.89; Ta -2.91 1.18 0.83; Ta -2.53 0.34 -2.09; N -2.47 2.14 -1.00; Ta 0.08 -0.91 -3.31; N 0.23 0.60 3.40; N 0.40 -3.10 1.69"}, "at_the_top": {"neighbours": {"Ta": {"count": 5, "shortest_Å": 2.56, "mean_Å": 2.9}}, "charge_e": -0.72, "volume_Å³": 23.3, "moment_μB": 0.0}, "moving_most_across_the_top": "the guest", "jump_Å": 1.7, "neighbours_left_behind": 5, "other_atoms_that_moved_over_1_Å": [], "band": [[0.0, 0.0], [0.1, 0.21], [0.2, 0.11], [0.4, 0.09], [0.7], [1.7, -0.24], [1.7, -0.06]], "band's_warnings": ["neb_end_point"], "other_bands'_tops_eV": ["0.37"], "moved_with_spin": false, "rise_in_the_cell's_pressure_from_start_to_top_GPa": 0.25, "estimated_change_at_a_relaxed_volume_eV": {"barrier": 0.0}}, "notes_on_the_results": {"doubts": ["At the end, the guest lies over 1 Å from its place in the hop of the host's own atom."]}}, {"hop": 4, "cell": 3, "between_sites_of": "Ta", "no_barrier": "From both sites the guest relaxed to within 1 Å of one place, so it makes no hop between them.", "no_binding": "The guest's places with and without the vacancy are 3.3 Å apart, so the difference between two sites would count as binding.", "doubts": ["At the start, the guest lies over 1 Å from its place in the hop of the host's own atom."], "substitution_energy_eV": {"r²SCAN": 3.3, "PBEsol": 3.13, "RPBE": 2.88}, "barrier_of_the_host's_own_atom_eV": {"r²SCAN": 0.5, "PBEsol": 0.61, "RPBE": 0.48}, "vacancy's_formation_energy_with_no_guest_eV": {"PBEsol": 2.78, "RPBE": 2.59}, "in_r²SCAN": {"with_no_vacancy": {"distance_from_the_site_Å": 0.2, "neighbours": {"N": {"count": 3, "shortest_Å": 2.1, "mean_Å": 2.24}, "Ta": {"count": 8, "shortest_Å": 2.65, "mean_Å": 2.98}}, "charge_e": 0.36, "volume_Å³": 15.0, "moment_μB": 0.0}, "at_the_start": {"neighbours": {"Ta": {"count": 9, "shortest_Å": 2.71, "mean_Å": 2.85}}, "charge_e": -0.99, "volume_Å³": 20.2, "moment_μB": 0.0, "atoms_near": "N -0.65 -1.19 -2.27; Ta 0.13 -0.21 2.70; Ta 2.60 -0.68 0.38; Ta 1.41 1.94 1.32; Ta -2.47 -0.86 0.95; Ta 0.44 -2.60 1.17; Ta -1.42 2.52 -0.26; Ta -2.26 0.03 -1.82; Ta 1.07 -2.30 -1.64; Ta 2.23 1.45 -1.47; N 0.01 1.91 2.85; N -1.61 2.05 -2.32; Ta -1.66 -2.79 -1.28"}}}], "run_times": ["r²SCAN relaxations and elastic bands in our DFT code, for a hop into a vacancy, 4 runs (107 atoms): 40 to 65 s each on one H200.", "searches for lower electronic states, and single points in r²SCAN, PBEsol and RPBE, in our DFT code, 6 runs (107 to 108 atoms): 59 to 171 s each on one H200.", "a search for paths on the learned potential PET-MAD-S 1.6, 4 runs (107 atoms): 90 to 687 s each on 4 vCPUs (AMD EPYC).", "r²SCAN relaxations and elastic bands in our DFT code, for a hop into a vacancy, 4 runs (107 atoms): 36 to 83 s each on one H100.", "searches for lower electronic states, and single points in r²SCAN, PBEsol and RPBE, in our DFT code, 9 runs (107 to 108 atoms): 49 to 161 s each on one H100.", "r²SCAN relaxations in our DFT code, of a guest on the host's site, 4 runs (108 atoms): 404 to 1,076 s each on 8 vCPUs (AMD EPYC).", "r²SCAN relaxation of an element's crystal in our DFT code, 2 runs (1 to 2 atoms): 7 to 11 s each on 8 vCPUs (AMD EPYC).", "PBEsol relaxation of an element's crystal in our DFT code, 2 runs (1 to 2 atoms): 6 to 8 s each on 8 vCPUs (AMD EPYC).", "RPBE relaxation of an element's crystal in our DFT code, 2 runs (1 to 2 atoms): 7 to 9 s each on 8 vCPUs (AMD EPYC)."]}